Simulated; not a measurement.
{"formula": "Sr3MnN4", "space_group": "P1", "property": "surface energy and work function", "of": {"face": "(0 0 1)", "terminations": ["half a plane of Sr, with Sr at 0.85 Å and Sr at 0.94 Å beneath it as cut", "half a plane of Sr, with SrN at 0.68 Å beneath it as cut"]}, "method": {"name": "r²SCAN on a slab", "program": "dft", "known_error": "In our r²SCAN tests on four faces of Fe and Ni, work functions were 0.25 to 1.0 eV too low, and Fe's mean surface energy matched measurement; other magnets' are untested."}, "notes": ["The slab was started in the crystal's magnetic order, and no other was tried at the face.", "The surface stress is rough: in our test on one face of a metal, it went from 0.8 to 1.9 N/m with the mesh and the thickness.", "The moments are sizes, for each element's outermost atoms, however deep those lie. Each is within a sphere whose radius is about 0.4 of its atom's shortest bond, so a change in that bond at the face changes the value by that alone.", "The cut leaves half of one plane on each side, and a face that ends in a whole plane can have very different values.", "The cut breaks 19.0 Sr–N (2.49 to 3.08 Å) bonds per nm², for the two new faces together.", "The slab's two sides differ, so its energy and stress are their means, and any pair of numbers is in the order of the terminations.", "The slab is bare and stoichiometric. A learned potential (PET-OMat) chose its cut and starting positions, from which r²SCAN relaxed it, with its middle held. A reconstruction may have been missed, and no other thickness was tried.", "The remaining notes are on the crystal's structure and ground state.", "r²SCAN can give a metal moments that are too large, or that the real one lacks, and can choose the wrong order."], "caution": "Some of these results are doubtful; see the notes after them.", "values": {"mean_surface_energy_J_per_m2": 0.87, "work_function_eV": [2.81, 2.3], "mean_tensile_surface_stress_averaged_over_directions_N_per_m": 0.6, "outer_atoms_move_out_from_slab_middle_A": [{"Sr": -0.1}, {"Sr": -0.25}], "moment_within_spheres_of_topmost_atoms_μB": [{"Mn": {"least": 0.57, "greatest": 0.87}}, {"Mn": {"least": 0.19, "greatest": 1.05}}], "their_moment_within_spheres_in_the_crystal_μB": [{"Mn": 0.64}, {"Mn": 1.03}]}, "structure": {"cell": {"a": 6.417, "b": 9.005, "c": 9.313, "alpha": 83.87, "beta": 80.85, "gamma": 88.02}, "sites": [["Sr", "1a", 0, 0, 0], ["Sr", "1a", 0.0079, 0.5265, 0.4703], ["Sr", "1a", 0.0705, 0.8985, 0.4165], ["Sr", "1a", 0.2266, 0.4798, 0.8479], ["Sr", "1a", 0.2604, 0.2518, 0.2458], ["Sr", "1a", 0.3564, 0.9056, 0.7235], ["Sr", "1a", 0.4639, 0.7052, 0.127], ["Sr", "1a", 0.5267, 0.2759, 0.5949], ["Sr", "1a", 0.6126, 0.9796, 0.3387], ["Sr", "1a", 0.7411, 0.3376, 0.8705], ["Sr", "1a", 0.7667, 0.3693, 0.2361], ["Sr", "1a", 0.8331, 0.7416, 0.7709], ["Mn", "1a", 0.0573, 0.1656, 0.5848], ["Mn", "1a", 0.4894, 0.0596, 0.0227], ["Mn", "1a", 0.5033, 0.6283, 0.5507], ["Mn", "1a", 0.9827, 0.6533, 0.0897], ["N", "1a", 0.0757, 0.3229, 0.6677], ["N", "1a", 0.1247, 0.5165, 0.1843], ["N", "1a", 0.1483, 0.7423, 0.9463], ["N", "1a", 0.2353, 0.6908, 0.5924], ["N", "1a", 0.3126, 0.1074, 0.4931], ["N", "1a", 0.3179, 0.9773, 0.1759], ["N", "1a", 0.361, 0.192, 0.9203], ["N", "1a", 0.5287, 0.5154, 0.4095], ["N", "1a", 0.58, 0.5184, 0.7035], ["N", "1a", 0.6027, 0.9222, 0.9285], ["N", "1a", 0.6729, 0.1575, 0.1023], ["N", "1a", 0.6773, 0.7751, 0.5307], ["N", "1a", 0.8033, 0.5568, 0.0105], ["N", "1a", 0.8655, 0.7803, 0.1954], ["N", "1a", 0.9076, 0.2005, 0.4338], ["N", "1a", 0.9765, 0.016, 0.6976]], "relaxed_in": "r²SCAN", "starting_structure": "a guess, made by putting other elements into a known structure and scaling its cell", "slab": {"atoms": 128, "thickness_A": 18.3, "surface_cell": {"a": 9.01, "b": 12.83, "gamma": 88.0}}}, "ground_state": {"method": "r²SCAN", "program": "dft", "energy_above_hull_meV_per_atom": 84, "magnetic_order": "ferromagnetic", "kind_of_order_is_decided_in_this_method": false}, "notes_on_the_results": {"notes": ["Relaxing moves Sr atoms by up to 1.8 Å, so the values are of a face that has rearranged, and may no longer end as it was cut.", "Another cut of this face gives 0.85 J/m², as the mean of its two sides.", "The remaining notes are on the crystal's structure and ground state.", "The crystal's relaxation began in space group Pmn2_1 with 16 atoms in the primitive cell, and didn't keep that symmetry.", "The magnetic order is undecided, since an order that lay near or below parallel spins in rougher runs has no final run on this structure.", "Without a U, r²SCAN may turn an insulating nitride with moments into a metal: in our tests HSE06 opened a gap of over 0.3 eV in 12 of 40 such metals."]}, "run_times": {"this_property": ["The learned potential PET-OMat, first guess at the structure, which DFT may not use (64 atoms): 33 s on 4 vCPUs (AMD EPYC).", "The learned potential PET-OMat, screening and relaxations of candidate slabs, 6 runs: from 9 s (at most 96 atoms) to 12 min (at most 172 atoms, 8 faces) on 16 vCPUs, summing to 23 min.", "r²SCAN relaxation in a fixed cell, 2 runs (128 atoms, 8 k-points, spin-polarised, cell with vacuum): 15 min (12 steps) and 18 min (7 steps) on 16 vCPUs.", "r²SCAN relaxation in a fixed cell, 3 runs (128 atoms, 12 k-points, spin-polarised, cell with vacuum): from 16 min (6 steps) to 27 min (12 steps) on 32 vCPUs (Intel Xeon), summing to 61 min.", "r²SCAN single point, 3 runs (spin-polarised): from 6.1 min to 15 min (both of those: 128 atoms, 18 k-points, cell with vacuum) on 16 vCPUs, summing to 28 min.", "r²SCAN single point, 5 runs (spin-polarised): from 10 min (64 atoms, 240 k-points) to 32 min (128 atoms, 30 k-points, cell with vacuum) on 32 vCPUs (Intel Xeon), summing to 96 min.", "Together these used 106 vCPU-hours.", "These runs were for 5 cuts of its faces together."]}}